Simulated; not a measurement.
{"formula": "Pd2RhSe2", "space_group": "Ibam", "property": "orbital make-up of the electronic states", "method": {"name": "r²SCAN, with Löwdin's projections of the states", "program": "our DFT code", "known_error": "In our tests on 61 crystals, our DFT code and VASP agreed within 0.05 eV on a centre and 1 point on a share nine times in ten, but another choice of orbitals often changes a share by 10 to 60% of itself, and typically moves a centre by 0.1 eV, or by 0.3 for an early metal's d and 0.7 for a metal's p."}, "notes": ["Our DFT code projects the states on free atoms' orbitals, made orthogonal by Löwdin's method, and our own script averages over energy, so counts and shares are approximate.", "A shell's centre is the mean energy of the middle 80% of its filled states, over all its element's atoms, and its marks are the means around their 10% and 90% points. Its count includes its share of the bonds, so a formally empty shell has one too.", "Energies are from the Fermi level, and states are counted down to −12 eV, or −17 for Se 4p. A shell may have gaps between its marks, so its centre is a mean and needn't be a level. Weight in a distant band can pull a mark far out, and the centre too.", "Densities of states are of both spins, and are converged to about 5%, except beside narrow peaks and in dips. Those at the Fermi level are averaged over about 0.1 eV, so beside a steep edge they take in its tail.", "The rest of the states lies in shells that aren't named, such as most elements' outer s, or in no orbital, as between the atoms. Most metals' empty p shells aren't projected on, so their neighbours' counts and shares take in part of that weight.", "These states are calculated without spin–orbit coupling, which would split Se 4p."], "values": {"filled_shells": {"Pd 4d": {"electrons_per_atom": 9.2, "centre_eV": -2.88, "lower_mark_eV": -5.3, "upper_mark_eV": -1.3}, "Rh 4d": {"electrons_per_atom": 8.2, "centre_eV": -3.29, "lower_mark_eV": -6.1, "upper_mark_eV": -1.2}, "Se 4p": {"electrons_per_atom": 4.2, "centre_eV": -5.07, "lower_mark_eV": -6.9, "upper_mark_eV": -1.3}}, "states_at_the_fermi_level_per_eV_per_atom": 0.4, "mean_states_per_eV_per_atom_in_ranges_from_the_fermi_level": {"−1.5 to 0 eV": 0.62, "−0.3 to 0 eV": 0.35, "0 to 0.3 eV": 0.57, "0 to 1.5 eV": 0.65}, "shares_at_the_fermi_level_percent": {"Pd 4d": 35, "Se 4p": 31, "Rh 4d": 25, "the rest": 8}, "states_at_the_fermi_level_per_eV_per_atom_of_its_element": {"Pd 4d": 0.35, "Rh 4d": 0.5, "Se 4p": 0.31}}, "structure": {"cell": {"a": 6.136, "b": 10.426, "c": 5.332}, "sites": [["Pd", "8j", 0.1235, 0.3858, 0], ["Rh", "4a", 0, 0, 0.25], ["Se", "8j", 0.2259, 0.1449, 0]], "relaxed_in": "r²SCAN", "starting_structure": "a calculated one from the Alexandria database"}, "ground_state": {"method": "r²SCAN", "program": "our DFT code", "energy_above_hull_meV_per_atom": 31, "magnetic_order": "none"}, "notes_on_the_results": {"notes": ["Within 1.5 eV of the Fermi level the density of states, per eV and atom and averaged over about 0.1 eV, is highest (0.99) at the lower end of that range. Within 1.5 eV of the Fermi level it is lowest (0.34) at −0.20 eV."]}, "run_times": {"this_property": ["Our DFT code, r²SCAN single point with density of states (10 atoms, 8×8×8 k-mesh, 14×14×14 k-mesh for the density of states): 37 s on 16 vCPUs (AMD EPYC)."]}}